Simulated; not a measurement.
{"material": "amorphous Ag₁₁Te₈₉", "family": "infrared chalcogenide glasses", "design": {"base": "Te", "second": "Ag", "second_percent": 11, "third": null, "third_percent": 0, "fourth": null, "fourth_percent": 0}, "nominal_atomic_percent": {"Ag": 11.0, "Te": 89.0}, "method": "One cell of this glass, which learned potentials quenched from the melt and DFT then relaxed. One cell's values scatter about the glass's. The melts were cooled under a load, which was chosen to bring six trial glasses near their measured densities. So fast a quench leaves more disorder than a real glass has, and the composition may really crystallise or unmix. VASP then calculated the cells in r²SCAN+rVV10 at one k-point, without spin. A cell counts as relaxed if no force is over 0.15 eV/Å. A learned potential proposes how the ions follow a strain or a field, and directions in which it slides are pinned. That can leave one cell's modulus a fifth too high. The moduli are Voigt's averages, an upper bound. Neighbours are counted within 0.4 Å of the sum of their covalent radii but not across four-membered rings, and their means are over the atoms. The mean bond length averages each kind of bond's median. The formation energy is from the elements' crystals and molecules, whose runs had their own cutoff and k-meshes, with no correction. The electrons' responses are plain r²SCAN's. The spectrum is of independent electrons on a finer mesh, with the empty bands raised by HSE06's shift. Tauc's line is fitted where α is 100,000 to 400,000 per cm. The index is at 1550 nm, from that spectrum alone. The index leaves out the defects' absorption, below the Tauc gap or under 0.25 eV in r²SCAN. A nearly gapless cell's index can be a fifth from the others'.", "check_against_measurements": {"summary": "Against measurements on chalcogenide films and glasses, this method's mean error, and its root-mean-square error in a change, were: density 3% low and 4% (32 cases, and 1 with no value); Young's modulus 14% low and 20% (32 cases); index 7% high and 11% (18 cases); dielectric constant κ 4% high and 24% (8 cases, and 2 with no value); Tauc gap 22% low and 29% (27 cases). Over amorphous materials of all sorts, they were 1% high and 2% for 50 bond lengths, and 1% high and 13% for 53 coordination numbers. Between like materials the Tauc gap did no better than predicting no change. There were too few cases to judge dielectric constant κ. No formation energy or thermal conductivity was compared.", "properties": {"density": {"bar": "met", "least_change_taken_as_resolved": "10%"}, "Young's modulus": {"bar": "missed, with an error in a change of 20%, against a bar of 13% and 44% for predicting no change", "least_change_taken_as_resolved": "22%"}, "refractive index": {"bar": "missed, with an error in a change of 11%, against a bar of 3.5% and 22% for predicting no change", "least_change_taken_as_resolved": "13%"}, "mean bond length": {"bar": "missed, with an error in a change of 2.7% among films, against a bar of 2% and 22% for predicting no change", "least_change_taken_as_resolved": "4%"}, "mean coordination number": {"bar": "missed, with an error in a change of 13% (15% among films), against a bar of 10% and 69% for predicting no change", "least_change_taken_as_resolved": "17%"}}, "failed": {"Tauc gap, between like materials": "an error in a change of 29%, against a bar of 9% and 24% for predicting no change"}}, "atoms_in_the_cell": {"Ag": 10, "Te": 87}, "density_g_per_cm3": 6.242, "youngs_modulus_gpa": 24.819, "mean_coordination": 2.99, "mean_bond_length_angstrom": 2.88, "formation_energy_ev_per_atom": 0.095, "refractive_index": 5.485, "bulk_modulus_gpa": 22.718, "shear_modulus_gpa": 9.416, "hse06_gap_between_levels_at_gamma_ev": 0.283, "failures": ["It gave no response to a field. Its gap in r²SCAN is under 0.25 eV, which is too narrow for a finite field."], "structure_from_the_learned_potential": {"cubic_cell_side_angstrom": 14.598, "positions_angstrom": {"Ag": [[6.723, 5.223, 7.402], [13.907, 10.075, 10.669], [5.15, 3.425, 3.911], [3.582, 13.622, 5.479], [12.897, 5.838, 0.558], [3.406, 9.557, 6.211], [3.628, 13.927, 13.018], [12.599, 1.361, 0.376], [9.61, 11.524, 0.322], [9.496, 6.689, 3.384]], "Te": [[9.09, 3.364, 6.84], [5.639, 0.534, 4.165], [6.47, 8.918, 0.969], [13.636, 0.331, 10.246], [10.157, 1.045, 13.603], [6.211, 14.57, 11.503], [12.259, 12.079, 1.22], [0.759, 9.635, 5.14], [10.265, 9.373, 13.158], [11.437, 1.675, 9.03], [1.217, 10.618, 1.121], [12.91, 12.354, 9.344], [14.412, 11.999, 7.022], [6.862, 9.072, 8.002], [0.746, 3.9, 3.49], [5.639, 10.631, 10.032], [5.091, 2.52, 10.565], [2.374, 5.343, 6.536], [9.658, 10.362, 10.54], [7.104, 3.95, 12.504], [11.221, 3.672, 11.951], [7.485, 12.23, 12.903], [1.664, 3.957, 8.855], [14.033, 7.775, 6.772], [2.656, 1.607, 11.76], [11.468, 0.001, 6.669], [4.302, 7.207, 7.43], [13.234, 13.544, 13.655], [8.481, 10.07, 2.516], [1.441, 8.74, 9.594], [7.087, 5.977, 1.75], [14.511, 3.434, 0.109], [7.647, 3.209, 2.456], [2.316, 11.117, 8.387], [0.584, 1.389, 7.012], [9.919, 10.69, 6.425], [8.515, 14.051, 1.053], [11.436, 7.868, 5.285], [11.686, 9.014, 9.192], [10.808, 3.927, 0.581], [5.527, 6.653, 4.183], [8.929, 5.846, 13.87], [13.951, 3.339, 11.925], [10.471, 5.807, 7.59], [4.449, 9.467, 3.518], [7.873, 7.2, 5.57], [12.011, 11.997, 5.128], [3.2, 3.224, 14.409], [13.615, 6.975, 12.732], [13.258, 9.656, 13.291], [6.869, 1.181, 6.709], [13.978, 6.304, 3.078], [1.839, 7.784, 3.211], [4.84, 3.22, 6.651], [14.119, 13.638, 3.16], [4.597, 6.391, 10.412], [1.177, 12.275, 13.499], [4.805, 11.592, 13.896], [1.917, 0.963, 1.052], [6.03, 12.904, 8.472], [1.789, 5.887, 10.857], [2.28, 13.385, 10.171], [10.914, 7.78, 1.266], [13.051, 3.326, 5.705], [4.815, 5.924, 13.272], [1.54, 0.776, 4.472], [9.156, 13.19, 7.577], [8.051, 3.647, 9.682], [3.444, 9.691, 12.231], [8.763, 0.77, 10.245], [12.422, 9.389, 3.026], [3.12, 0.356, 8.015], [3.267, 4.745, 2.282], [9.787, 14.487, 3.569], [5.8, 1.943, 0.153], [10.188, 13.336, 11.875], [5.465, 11.558, 6.006], [11.585, 6.551, 10.796], [7.144, 12.577, 3.326], [10.253, 3.95, 3.446], [4.483, 14.37, 1.428], [13.103, 4.869, 8.044], [2.797, 7.811, 14.136], [7.432, 8.304, 12.94], [12.256, 1.225, 3.124], [2.819, 11.896, 3.058], [7.614, 6.926, 9.675]]}}, "structure_relaxed_by_dft": {"cubic_cell_side_angstrom": 14.798, "positions_angstrom": {"Ag": [[6.678, 5.421, 7.291], [14.204, 10.938, 11.594], [4.611, 3.198, 4.063], [3.513, 13.7, 5.363], [12.884, 5.743, 0.526], [3.287, 9.924, 6.225], [3.831, 13.963, 13.229], [12.566, 1.537, 0.41], [9.976, 11.687, 14.671], [9.548, 6.895, 3.594]], "Te": [[9.127, 3.775, 7.125], [5.597, 0.534, 4.283], [6.669, 9.029, 0.88], [13.685, 0.517, 10.341], [10.634, 0.698, 13.332], [6.275, 0.279, 11.774], [12.596, 12.203, 0.835], [0.74, 9.706, 5.209], [10.52, 9.147, 13.556], [11.482, 1.947, 9.033], [1.428, 10.552, 0.601], [13.107, 12.684, 9.496], [14.591, 11.933, 7.142], [6.916, 9.246, 7.86], [0.624, 4.116, 3.765], [6.545, 10.972, 10.195], [4.768, 2.317, 10.521], [2.092, 5.845, 6.951], [10.125, 10.134, 10.637], [7.639, 3.344, 13.253], [11.598, 3.883, 11.855], [7.725, 12.355, 12.959], [1.567, 4.272, 9.234], [14.279, 7.437, 6.543], [2.665, 1.465, 12.054], [11.484, 0.304, 6.75], [4.151, 7.641, 7.735], [13.326, 14.051, 13.714], [8.769, 10.331, 2.25], [1.174, 9.035, 10.173], [7.177, 5.979, 1.886], [14.631, 3.419, 0.09], [7.483, 3.429, 3.088], [2.197, 11.153, 8.758], [0.56, 1.332, 7.068], [9.901, 11.057, 6.599], [8.798, 14.191, 0.603], [11.351, 8.273, 5.444], [12.714, 9.421, 9.724], [10.954, 3.777, 1.278], [5.279, 6.883, 4.039], [9.265, 5.426, 14.435], [14.269, 3.283, 12.078], [10.491, 6.177, 8.038], [4.437, 9.647, 3.395], [7.587, 7.407, 5.489], [12.157, 12.2, 5.306], [3.232, 3.279, 14.687], [13.945, 6.892, 13.015], [13.537, 9.552, 13.942], [6.714, 1.421, 6.76], [14.108, 6.477, 2.937], [1.668, 8.114, 2.916], [4.773, 3.482, 6.875], [14.354, 13.559, 3.143], [4.918, 6.32, 10.56], [1.206, 12.408, 13.234], [5.056, 11.656, 14.102], [1.629, 1.076, 0.849], [6.03, 13.132, 8.448], [2.143, 6.053, 11.225], [2.379, 13.572, 10.426], [11.036, 7.797, 1.383], [13.097, 3.343, 5.488], [5.202, 5.658, 13.432], [1.422, 0.666, 4.535], [9.105, 13.706, 7.453], [8.239, 3.687, 10.462], [4.513, 9.637, 12.256], [8.783, 0.956, 10.165], [12.216, 9.951, 3.378], [2.96, 0.07, 8.0], [3.18, 4.808, 2.393], [10.006, 14.411, 3.238], [5.653, 2.089, 0.572], [10.392, 12.795, 11.576], [5.417, 11.704, 6.087], [12.119, 6.594, 10.837], [7.294, 12.709, 2.781], [10.041, 4.027, 4.189], [4.199, 14.408, 1.409], [13.138, 4.936, 7.831], [3.505, 7.834, 14.263], [7.774, 8.197, 13.201], [12.504, 0.929, 3.107], [2.725, 12.116, 2.725], [7.868, 7.114, 9.49]]}}, "run_times": ["melt and quench on the learned potential PET-MAD-S 1.6 (with VASP's single points, to correct its pressure), 6 runs (97 to 104 atoms): 3,930 to 8,994 s each on 4 vCPUs (AMD EPYC).", "r²SCAN+rVV10 relaxation in VASP, 6 runs (97 to 104 atoms): 913 to 2,766 s each on 16 vCPUs (AMD EPYC, Intel Xeon).", "a step, with no result, 4 runs: 108 to 148 s each on 16 vCPUs (AMD EPYC, Intel Xeon).", "r²SCAN+rVV10 elastic constants in VASP, 6 runs (97 to 104 atoms): 1,343 to 3,083 s each on 16 vCPUs (AMD EPYC, Intel Xeon).", "HSE06 levels in VASP, 4 runs (97 to 104 atoms): 203 to 461 s each on 16 vCPUs (AMD EPYC, Intel Xeon).", "r²SCAN optical spectrum in VASP, 4 runs (97 to 104 atoms): 929 to 1,121 s each on 16 vCPUs (AMD EPYC)."]}